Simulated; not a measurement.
{"formula": "InPuSn2Cl8", "space_group": "P-1", "property": "relaxed structure and formation energy", "method": {"name": "r²SCAN+U (U = 1 eV on Pu)", "program": "dft", "known_error": "On 18 oxides and halides of Np and Pu in our tests, each left out of the fit of its elements' energies, it missed measured formation enthalpies by 0.04 eV per atom on average, but, partly against estimated enthalpies, it put some halides 0.05 to 0.27 too low."}, "notes": ["A learned potential took the relaxation's first steps, and DFT finished it. No distortion of lower symmetry was looked for, except any that an order of spins or orbitals brings, so the crystal may be unstable against one.", "The values with spin–orbit coupling rest on a further run, with no atom moved and the spins started along c. All the others leave it out.", "The hull is built from a list of measured and predicted phases of these elements, in the same method. Most of those were relaxed by a learned potential and then loosely by DFT, which in a few left the potential's cell as it was.", "The energies of the metals with a U, and of O₂, F₂ and Cl₂, each have a shift that is fitted to measured formation enthalpies.", "The density takes Pu's mass number as 244.", "A label such as Cl1 counts that element's sites, in the structure's order.", "Our list of phases has no other structure of this formula, so none was compared.", "The moments on plutonium are the spins alone, without the orbital moment, which opposes the spin and is usually as large or larger. The real moments on plutonium, and their order, may be quite different, or they may vanish. With five 5f electrons plutonium's real moment is about 1 μB at most, and with six it is zero, so a larger spin here doesn't mean a larger real moment.", "Plutonium has no stable isotope, so this crystal is radioactive.", "The formation energy isn't corrected for spin–orbit coupling.", "In our tests on NpO₂ and PuO₂, the gap in r²SCAN+U was 0.9 to 1.4 eV too narrow (against the measured gaps in McCleskey et al., J. Appl. Phys. 113, 013515, 2013).", "r²SCAN+U can choose the wrong magnetic order, or give one to a crystal that really has none."], "caution": "Some of these results are doubtful; see the notes after them.", "values": {"formation_energy_eV_per_atom": -1.506, "energy_above_hull_meV_per_atom": 57, "band_gap_eV": 1.74, "gap_is_direct": false, "least_direct_gap_eV": 1.78, "density_g_per_cm3": 3.78, "volume_Å3_per_atom": 32.19, "magnetic_order": "ferromagnetic", "kind_of_order_is_decided_in_this_method": false, "net_moment_μB_per_formula_unit": 5.0, "band_gap_with_spin_orbit_eV": 1.79, "dimensions_of_bonding": 3, "is_polar": false, "nearest_neighbours_Å": {"Sn–Cl": 2.52, "Pu–Cl": 2.72, "In–Cl": 3.12}, "neighbours": {"In": "6 Cl (2 at 3.12, 2 at 3.15 and 2 at 3.19 Å) [InCl₆ octahedron, angles 70 to 110°]", "Pu": "6 Cl (2 at 2.72, 2 at 2.74 and 2 at 2.79 Å) [PuCl₆ octahedron, angles 83 to 97°]", "Sn": "5 Cl at 2.52 to 3.21 Å [1 more Cl at 3.38 Å]", "Cl1 and Cl2": "1 Pu at 2.72 to 2.74 Å, 1 Sn at 2.84 to 2.88 Å and 1 In at 3.15 to 3.19 Å", "Cl3": "1 Sn at 2.66 Å and 1 Pu at 2.79 Å", "Cl4": "2 Sn at 2.52 and 3.21 Å and 1 In at 3.12 Å"}, "lowest_mixture_of_other_formulas": [{"formula": "InCl3", "space_group": "C2/m", "share_of_atoms": 0.333, "formation_energy_eV_per_atom": -1.381, "structure_is_by_analogy": true}, {"formula": "PuCl3", "space_group": "P6_3/m", "share_of_atoms": 0.333, "formation_energy_eV_per_atom": -2.461, "structure_is_from": "the Materials Project"}, {"formula": "SnCl2", "space_group": "Pnma", "share_of_atoms": 0.25, "formation_energy_eV_per_atom": -1.127, "structure_is_from": "the Materials Project"}, {"formula": "Sn", "share_of_atoms": 0.083}], "energy_above_that_mixture_meV_per_atom": 57}, "structure": {"cell": {"a": 6.196, "b": 6.773, "c": 9.24, "alpha": 85.88, "beta": 87.06, "gamma": 89.41}, "sites": [["In", "1a", 0, 0, 0], ["Pu", "1b", 0, 0, 0.5], ["Sn", "2i", 0.5147, 0.4988, 0.2462], ["Cl", "2i", 0.2196, 0.8248, 0.2812], ["Cl", "2i", 0.2631, 0.8688, 0.7161], ["Cl", "2i", 0.2568, 0.3375, 0.4612], ["Cl", "2i", 0.267, 0.3675, 0.068]], "relaxed_in": "r²SCAN+U (U = 1 eV on Pu)", "before_relaxation": {"source": "a calculated one from the Alexandria database", "space_group": "P-1", "cell": {"a": 6.566, "b": 6.839, "c": 9.035, "alpha": 86.93, "beta": 87.85, "gamma": 88.55}, "sites": [["In", "1a", 0, 0, 0], ["Pu", "1b", 0, 0, 0.5], ["Sn", "2i", 0.4967, 0.4909, 0.2474], ["Cl", "2i", 0.222, 0.8243, 0.2823], ["Cl", "2i", 0.25, 0.8578, 0.7171], ["Cl", "2i", 0.2516, 0.3186, 0.4663], ["Cl", "2i", 0.2805, 0.3598, 0.0442]]}}, "notes_on_the_results": {"notes": ["The lowest orders that were compared lie within 1 meV per magnetic atom of each other, so in this method the crystal would order only below about 10 K, if at all, unless other pairs of spins couple more strongly.", "Through its 6 Cl, In shares edges with 2 Pu, and corners with 8 Sn. Through its 6 Cl, Pu shares edges with 2 In, and corners with 6 Sn. Through its 5 Cl, Sn shares an edge with 1 Sn, and corners with 4 In and 3 Pu.", "The formation energy is relative to tetragonal In, Pu's fitted energy, grey Sn and Cl₂'s fitted energy.", "The magnetic order is undecided, since the lowest states are too close to rank with confidence.", "The gap depends on the order: in r²SCAN+U and on the same k-points, another state, with opposed spins and no net moment, has a gap that is 0.08 eV wider.", "Occupations of the f shells' natural orbitals, out of 1 for each spin, with U = 1 eV on Pu: Pu, majority 1.00, 0.99 × 4, 0.07, 0.06 and minority 0.04 × 2, 0.03, 0.02, 0.01 × 2, 0.00. These 5f orbitals are found without spin–orbit coupling, which would mix them, so the real states are combinations of them.", "The electrons with a U may settle in several states, and this is the lowest that a search found in this cell.", "The band gap is indirect, from the zone-boundary point k = (0, 0, 0.5) to the zone-boundary point k = (0.5, 0.5, 0.5). Both edges of the gap belong to the majority spin. The least direct gap within one spin lies at the zone-boundary point k = (0, 0, 0.5). Here k is in the reciprocal axes of the conventional cell."]}, "run_times": {"relaxation_and_ground_state": ["The learned potential PET-OMat, first guess at the structure, which DFT may not use (12 atoms): 11 s on 4 vCPUs (AMD EPYC).", "r²SCAN+U single point, 10 runs (12 atoms, spin-polarised): from 37 s (18 k-points, light settings) to 5.8 min (24 k-points) on 4 vCPUs (Intel Xeon), summing to 17 min.", "r²SCAN+U single point, 7 runs (24 atoms, spin-polarised, light settings): from 25 s to 48 s (both of those: 12 k-points) on 16 vCPUs (Intel Xeon), summing to 4.3 min.", "r²SCAN+U search for the lowest filling of the orbitals, 2 runs (12 atoms, 8 k-points, spin-polarised, light settings): 59 s to 5.0 min each on 4 vCPUs (Intel Xeon).", "r²SCAN+U relaxation, 3 runs (spin-polarised): from 71 s (12 atoms, 96 k-points, 2 steps) to 5.6 min (24 atoms, 48 k-points, 2 steps) on 16 vCPUs, summing to 12 min.", "r²SCAN+U single point with band energies, 3 runs (12 atoms, spin-polarised): from 27 s (18 k-points, bands at 17 k-points) to 93 s (96 k-points, bands at 30 k-points) on 16 vCPUs (Intel Xeon), summing to 3.4 min.", "r²SCAN+U+SOC single point with band energies (12 atoms, 18 k-points, bands at 17 k-points): 3.4 min on 16 vCPUs (Intel Xeon).", "Together these used 7.6 vCPU-hours."]}}